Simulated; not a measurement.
{"formula": "V8O15", "space_group": "P-1", "property": "relaxed structure and formation energy", "method": {"name": "r²SCAN+U (U = 1 eV on V)", "program": "dft", "known_error": "On oxides and halides with a U in our tests, it missed measured formation enthalpies by 0.03 eV per atom and volumes by 1% on average. Its competing phases and elements may have used any of our builds. Put on one zero, their energies agreed within 0.13 meV per atom in nine of ten, but about one magnetic run in fifty ended in another state."}, "notes": ["A learned potential took the relaxation's first steps, and DFT finished it. No distortion of lower symmetry was looked for, except any that an order of spins or orbitals brings, so the crystal may be unstable against one.", "The hull is built from a list of measured and predicted phases of these elements, in the same method. Most of those were relaxed by a learned potential and then loosely by DFT, which in a few left the potential's cell as it was.", "The energies of the metals with a U, and of O₂, F₂ and Cl₂, each have a shift that is fitted to measured formation enthalpies.", "A label such as V1 counts that element's sites, in the structure's order.", "The formation energy is relative to V's fitted energy and O₂'s fitted energy.", "Our list of phases has no other structure of this formula, so none was compared.", "r²SCAN+U can choose the wrong magnetic order, or give one to a crystal that really has none."], "caution": "Some of these results are doubtful; see the notes after them.", "values": {"formation_energy_eV_per_atom": -2.483, "energy_above_hull_meV_per_atom": 3, "band_gap_eV": 0.0, "states_at_fermi_level_per_eV_per_atom": 0.06, "unenhanced_sommerfeld_coefficient_mJ_per_K2_per_mol_of_atoms": 0.14, "density_g_per_cm3": 4.65, "volume_Å3_per_atom": 10.05, "magnetic_order": "ferromagnetic", "kind_of_order_is_decided_in_this_method": true, "net_moment_μB_per_formula_unit": 10.0, "dimensions_of_bonding": 3, "is_polar": false, "nearest_neighbours_Å": {"V–O": 1.7}, "neighbours": {"V1": "6 O (1 at 1.70 and 5 at 1.96 to 2.18 Å) [VO₆ octahedron, uneven bonds, angles 74 to 108°]", "V2, V4, V6 and V8": "6 O at 1.72 to 2.23 Å [VO₆ octahedron, uneven bonds, angles 74 to 107°]", "V3 and V5": "6 O at 1.83 to 2.08 Å [VO₆ octahedron, uneven bonds, angles 79 to 101°]", "V7": "6 O at 1.88 to 2.10 Å [VO₆ octahedron, uneven bonds, angles 81 to 101°]", "O1, O7 and O8": "4 V at 1.96 to 2.20 Å", "O2, O3, O4, O5, O10, O11 and O12": "3 V at 1.83 to 2.02 Å", "O6": "3 V (1 at 1.72, 1 at 2.03 and 1 at 2.08 Å)", "O9": "3 V (1 at 1.70, 1 at 2.08 and 1 at 2.12 Å)", "O13 and O14": "3 V at 1.83 to 1.95 Å", "O15": "3 V (1 at 1.72, 1 at 1.97 and 1 at 2.23 Å, the nearest two 128° apart)"}, "shortest_distances_of_other_pairs_Å": {"V–V": 2.81}, "lowest_mixture_of_other_formulas": [{"formula": "V5O9", "space_group": "P1", "share_of_atoms": 0.609, "formation_energy_eV_per_atom": -2.499, "structure_is_from": "the Materials Project"}, {"formula": "VO2", "space_group": "P2_1/c", "share_of_atoms": 0.391, "formation_energy_eV_per_atom": -2.465, "structure_is_from": "our own calculations"}], "energy_above_that_mixture_meV_per_atom": 3}, "measured": ["Measured: formation enthalpy -5490 kJ/mol (powder, 298.15 K, combustion calorimetry).", "Measured: formation enthalpy -5526.2 kJ/mol (298 K).", "Measured: formation enthalpy -2.4902 eV/atom (298 K).", "Measured: volume 9.90 Å³/atom (diffraction)."], "structure": {"cell": {"a": 5.454, "b": 6.951, "c": 13.314, "alpha": 101.67, "beta": 97.11, "gamma": 107.45}, "sites": [["V", "2i", 0.1757, 0.1786, 0.4471], ["V", "2i", 0.1894, 0.684, 0.4534], ["V", "2i", 0.2137, 0.5128, 0.1913], ["V", "2i", 0.2179, 0.009, 0.1871], ["V", "2i", 0.2606, 0.327, 0.9409], ["V", "2i", 0.2626, 0.8254, 0.9293], ["V", "2i", 0.3052, 0.6372, 0.6774], ["V", "2i", 0.3082, 0.1538, 0.6872], ["O", "2i", 0.005, 0.8719, 0.4193], ["O", "2i", 0.0486, 0.5078, 0.3188], ["O", "2i", 0.073, 0.2168, 0.156], ["O", "2i", 0.0917, 0.8321, 0.0515], ["O", "2i", 0.1211, 0.5179, 0.8907], ["O", "2i", 0.1429, 0.1414, 0.7886], ["O", "2i", 0.1902, 0.8443, 0.6067], ["O", "2i", 0.2072, 0.4609, 0.5211], ["O", "2i", 0.3277, 0.1942, 0.3435], ["O", "2i", 0.352, 0.8173, 0.2447], ["O", "2i", 0.3819, 0.5094, 0.0775], ["O", "2i", 0.3995, 0.1332, 0.9742], ["O", "2i", 0.4261, 0.8255, 0.8175], ["O", "2i", 0.4576, 0.4486, 0.7182], ["O", "2i", 0.4848, 0.1988, 0.5476]], "relaxed_in": "r²SCAN+U (U = 1 eV on V)", "before_relaxation": {"source": "a calculated one from the Materials Project", "space_group": "P-1", "cell": {"a": 5.542, "b": 7.09, "c": 13.497, "alpha": 101.55, "beta": 96.66, "gamma": 107.58}, "sites": [["V", "2i", 0.1726, 0.1763, 0.4489], ["V", "2i", 0.1838, 0.681, 0.4525], ["V", "2i", 0.2096, 0.5086, 0.1923], ["V", "2i", 0.2198, 0.0125, 0.1907], ["V", "2i", 0.2603, 0.329, 0.9397], ["V", "2i", 0.2613, 0.8281, 0.9331], ["V", "2i", 0.3081, 0.6431, 0.6775], ["V", "2i", 0.3163, 0.159, 0.6866], ["O", "2i", 0.0021, 0.8696, 0.4197], ["O", "2i", 0.0537, 0.5075, 0.3174], ["O", "2i", 0.067, 0.2137, 0.1547], ["O", "2i", 0.0881, 0.8277, 0.0489], ["O", "2i", 0.1238, 0.5206, 0.8912], ["O", "2i", 0.1445, 0.146, 0.7892], ["O", "2i", 0.1908, 0.8466, 0.606], ["O", "2i", 0.2032, 0.46, 0.5217], ["O", "2i", 0.3258, 0.1914, 0.3438], ["O", "2i", 0.3503, 0.8109, 0.2429], ["O", "2i", 0.3819, 0.5083, 0.0772], ["O", "2i", 0.4011, 0.133, 0.9742], ["O", "2i", 0.4246, 0.8273, 0.8176], ["O", "2i", 0.4597, 0.4512, 0.7189], ["O", "2i", 0.4852, 0.2014, 0.5489]]}}, "notes_on_the_results": {"notes": ["The states at the Fermi level are averaged over about 0.1 eV. Its bands overlap so little that this average may be what gives it most of them, so they and the Sommerfeld coefficient are only rough.", "Through its 6 O, each V shares a face with 0 to 1 V, edges with 2 to 3 V, and corners with 7 to 8 V (V–O–V 119 to 139°).", "The relaxed crystal is itself among the listed phases, one from the Materials Project, and the Materials Project or the COD lists a sample in its space group.", "Occupations of the d shells' natural orbitals, out of 1 for each spin, with U = 1 eV on V: V1, majority 0.95, 0.35, 0.33, 0.30, 0.27 and minority 0.29, 0.25, 0.20, 0.16, 0.09; V2, majority 0.95, 0.37, 0.32, 0.29, 0.24 and minority 0.29, 0.26, 0.19, 0.17, 0.11; V3, majority 0.96, 0.37, 0.33, 0.30, 0.24 and minority 0.28 × 2, 0.15 × 2, 0.09; V4, majority 0.93, 0.77, 0.32, 0.25, 0.21 and minority 0.24, 0.22, 0.13, 0.09, 0.07. Other sites are left out.", "The electrons with a U may settle in several states, and this is the lowest that a search found in this cell.", "Any gap is under 0.05 eV, as the valence and conduction bands touch or nearly do.", "The crystal comes out as a metal with its U, which suits insulators: a U favours moments, and an order of charges or orbitals that would open a gap can be missed."]}, "run_times": {"relaxation_and_ground_state": ["The learned potential PET-OMat, first guess at the structure, which DFT may not use (46 atoms): 16 s on 4 vCPUs (AMD EPYC).", "r²SCAN+U single point, 7 runs (46 atoms, spin-polarised): from 22 s to 2.5 min (both of those: 18 k-points, light settings) on 4 vCPUs, summing to 8.3 min.", "r²SCAN+U single point, 57 runs: from 30 s (46 atoms, 72 k-points, light settings) to 16 min (46 atoms, 216 k-points, spin-polarised) on 16 vCPUs, summing to 1.8 h.", "r²SCAN+U single point (46 atoms, 18 k-points, spin-polarised, light settings): 4 s on one H100 GPU.", "r²SCAN+U search for the lowest filling of the orbitals, 2 runs (46 atoms, 6 k-points, spin-polarised, light settings): 70 s to 8.6 min each on 4 vCPUs (Intel Xeon 6975P-C).", "r²SCAN+U relaxation (46 atoms, 105 k-points, spin-polarised, 11 steps): 14 s on one H100 GPU.", "r²SCAN+U relaxation, 4 runs (spin-polarised): from 3.0 min (92 atoms, 24 k-points, 9 steps) to 14 min (46 atoms, 105 k-points, 25 steps) on 16 vCPUs (AMD EPYC), summing to 32 min.", "r²SCAN+U single point (46 atoms, 216 k-points, spin-polarised): 4.4 min on 32 vCPUs (AMD EPYC).", "r²SCAN+U single point with band energies (46 atoms, 216 k-points, bands at 161 k-points, spin-polarised): 9 s on one H100 GPU.", "r²SCAN+U single point with band energies, 4 runs (46 atoms, 216 k-points, spin-polarised): from 1.8 min (bands at 15 k-points) to 3.2 min (bands at 44 k-points) on 16 vCPUs (AMD EPYC), summing to 9.7 min.", "Together these used 44 vCPU-hours and 27 s of an H100."]}}